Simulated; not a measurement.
{"material": "amorphous SiO₂/largely crystalline HfO₂ with an oxide layer of 75% V and 25% Y", "family": "dipole layers between amorphous silica and largely crystalline hafnia", "design": {"dopant": "V", "codopant": "Y", "share": 25}, "added_cations_1e14_per_cm2": {"V": 5.44, "Y": 1.81}, "method": "Learned potentials made this structure. NEP89 quenched the two films, and PET-MAD relaxed them, and then, with every mass set to 25 u, melted the middle of the stack at 5000 K, held it at 3200 K for 4.5 ps, cooled it to 1400 K in 9 ps and then to 100 K, and relaxed it. r²SCAN at 500 eV (PAW, Γ point, dipole correction) then relaxed it for up to 12 steps, towards 0.12 eV/Å. Atoms tagged 0 stayed where the potentials put them, and those tagged 2 moved as one body. The undoped stacks' and crystalline oxides' values were calculated beforehand in the DFT code, with the same PAW files. A threshold shift is the vacuum step of a blank, which is the same stack with a layer of HfO₂, less this stack's.", "check_against_measurements": "This method missed its check: for six elements, differences between mean shifts were 0.32 V off, where 0.25 was allowed and predicting no change gives 0.44. That supports a large change's direction, and not its size. The other quantities are unchecked. No measured shift was compared for V. Measured with Y alone, in other stacks: −0.14 V for 0.1 nm of its oxide, and −0.22 V for 0.7 nm (Zheng et al., IEEE Transactions on Electron Devices, 2022).", "limits": "There is no silicon channel, gate metal or fixed charge, and the layer was put at the interface by hand. The potentials have no explicit long-range electrostatics. PET-MAD's energies favour large dipoles more than r²SCAN's do, so it probably exaggerates differences between layers. The slab's free faces can set its gap. The melt's height is fixed by an assumed volume for each oxide, which the added thickness mostly repeats.", "note": "This is one small glass. Its step scatters from glass to glass by 0.6 to 1.2 V, depending on the layer, so only the mean of many is a prediction. A state's shares are as the DFT code divides it among the atoms, and another division would give other shares.", "zero_of_the_shifts": "The blank only adds HfO₂ to HfO₂, which should shift nothing, yet its vacuum step lies 0.26 ± 0.05 V from that of the stack with no layer, for an unknown cause. So the zero of these shifts is unsure by about that much, and those from the blank were mostly more negative than the measured ones.", "threshold_shift_of_all_cells_V": {"mean": -0.318, "standard_error": 0.074, "cells": 126, "mean_from_the_stack_with_no_layer": -0.05}, "r2SCAN": {"vacuum_step_hafnia_less_silica_eV": -1.732, "slab_gap_eV": 2.633, "highest_filled_state_shares": {"O": 0.96, "Si": 0.02, "Hf": 0.0, "V": 0.01, "Y": 0.0}, "lowest_empty_state_shares": {"O": 0.25, "Si": 0.01, "Hf": 0.01, "V": 0.73, "Y": 0.0}, "threshold_shift_V": -0.045, "largest_force_left_eV_per_angstrom": 0.502, "dopants": {"V": {"effective_coordination_number": 3.7, "oxygen_bond_angstrom": 1.706, "share_of_its_oxygens_on_Si": 0.5, "share_of_its_oxygens_on_Hf": 0.21}, "Y": {"effective_coordination_number": 6.01, "oxygen_bond_angstrom": 2.3, "share_of_its_oxygens_on_Si": 0.33, "share_of_its_oxygens_on_Hf": 0.58}}, "Si_O_Si_bridges": 39, "oxygens_on_one_Si": 18, "O_O_bonds": 0}, "structure_from_the_learned_potentials": {"cell_angstrom": [10.5, 10.5, 30.0], "elements": "O O Si O Si Si Si O O O O Si O O O O O O O Si O Si O Si O Si Si O O Si O Si O O O O O Si O O Si O Si Si O O Si O O O O Si Si O O O Si O Si O O O O O O O O Si O Si Si O O O O O Hf O O Hf Hf Hf O O Hf O O O O O Hf O O Hf Hf Hf Hf O O O O O Hf O Hf O O O Hf O O O O O O O Hf Hf Hf Hf Hf O Hf Hf O O O O O O Hf O O Hf O O O Hf O O Hf O O O O O V V Y O V O O Y V O O O O O V O O O O V O O O O", "tags": "10101110010010010110101010010010010000111011101000000100111001110110001011212111111121122221121212111121122121122222111111212111111121111221111111111111111111111111111111", "positions_angstrom": [[3.72, 1.354, 9.951], [4.858, 1.587, 7.581], [4.763, 6.639, 9.511], [4.294, 5.002, 6.659], [0.668, 3.127, 11.457], [4.979, 1.133, 10.936], [0.403, 7.921, 15.568], [9.667, 4.363, 6.063], [8.791, 8.791, 8.207], [0.798, 1.573, 11.988], [9.619, 6.216, 7.727], [8.195, 3.984, 6.684], [3.726, 5.684, 10.393], [8.882, 0.385, 5.112], [7.023, 5.058, 6.328], [0.003, 3.16, 9.954], [2.601, 3.229, 5.848], [2.781, 8.694, 10.855], [7.983, 2.767, 10.591], [2.325, 1.642, 5.948], [1.359, 7.763, 14.268], [7.65, 1.052, 5.958], [1.143, 7.371, 16.905], [9.894, 7.629, 8.463], [6.585, 1.051, 14.422], [5.708, 5.776, 6.916], [1.197, 8.036, 6.187], [9.578, 6.323, 12.655], [0.794, 8.129, 7.785], [0.125, 5.529, 6.633], [6.35, 0.799, 10.133], [8.999, 10.402, 8.212], [2.305, 1.253, 7.551], [1.257, 2.64, 14.627], [0.942, 1.291, 5.206], [7.701, 0.554, 7.51], [5.988, 5.991, 8.504], [3.509, 1.893, 8.458], [4.883, 10.393, 16.703], [5.302, 7.705, 10.639], [2.867, 7.17, 14.052], [0.524, 9.231, 5.335], [7.913, 1.51, 13.599], [1.499, 2.532, 16.261], [1.109, 5.98, 10.954], [8.339, 3.732, 8.281], [2.514, 5.37, 11.468], [3.242, 3.494, 8.468], [4.696, 9.592, 7.024], [5.389, 7.23, 6.254], [7.774, 2.646, 5.905], [4.857, 0.524, 6.323], [4.173, 8.086, 6.932], [8.998, 5.225, 10.372], [3.883, 7.493, 8.426], [3.593, 0.827, 5.339], [8.977, 3.748, 9.762], [2.863, 1.701, 16.433], [10.021, 6.28, 11.085], [1.544, 5.079, 7.293], [6.196, 0.616, 5.424], [10.105, 3.777, 12.494], [3.86, 8.173, 13.243], [9.888, 7.56, 10.089], [0.556, 6.672, 5.566], [8.995, 0.449, 9.737], [2.8, 5.893, 13.006], [10.387, 0.167, 5.692], [2.803, 8.039, 6.071], [2.924, 4.26, 7.063], [7.85, 1.156, 10.626], [10.269, 0.291, 7.302], [5.079, 2.686, 21.649], [8.572, 1.062, 22.066], [6.166, 4.446, 23.064], [6.646, 3.326, 16.292], [1.891, 6.192, 24.041], [5.112, 6.19, 21.592], [5.528, 4.631, 18.916], [1.642, 6.263, 20.311], [3.203, 7.632, 17.479], [1.89, 9.625, 20.221], [2.566, 9.499, 18.208], [8.615, 7.887, 22.044], [9.576, 0.943, 23.819], [7.648, 6.327, 20.363], [2.339, 2.464, 18.79], [6.164, 0.945, 23.071], [8.362, 2.693, 24.166], [3.22, 7.944, 24.002], [7.054, 6.198, 22.446], [7.534, 5.512, 14.155], [3.097, 4.377, 20.356], [1.891, 9.689, 24.044], [4.143, 7.935, 22.15], [7.054, 2.694, 22.446], [1.406, 2.687, 20.513], [8.36, 6.187, 24.161], [4.341, 4.554, 16.492], [9.275, 1.197, 14.425], [7.859, 9.711, 20.487], [10.222, 6.086, 19.238], [9.578, 4.444, 23.806], [0.498, 8.099, 20.461], [3.555, 4.066, 18.377], [3.216, 0.941, 23.992], [0.139, 2.685, 23.103], [8.101, 1.388, 18.172], [7.054, 9.695, 22.449], [8.52, 4.477, 22.074], [3.058, 7.891, 20.351], [8.36, 9.689, 24.172], [0.138, 6.191, 23.105], [0.138, 9.689, 23.114], [6.164, 7.945, 23.073], [0.851, 4.438, 24.879], [4.162, 4.447, 22.153], [4.171, 0.91, 22.137], [9.015, 8.089, 19.872], [9.177, 4.543, 20.141], [6.539, 6.339, 18.569], [7.584, 9.895, 16.364], [9.576, 7.944, 23.815], [3.593, 0.843, 18.052], [3.218, 4.445, 23.991], [2.59, 5.972, 18.488], [0.597, 0.74, 20.627], [2.634, 9.686, 22.179], [5.164, 4.294, 14.009], [4.944, 2.289, 18.352], [9.414, 0.258, 16.957], [5.142, 9.663, 21.629], [0.851, 0.944, 24.888], [6.845, 2.984, 18.422], [8.215, 4.566, 18.292], [7.72, 3.136, 13.335], [2.616, 6.195, 22.185], [1.89, 2.69, 24.039], [0.85, 7.938, 24.886], [0.241, 1.684, 16.848], [9.05, 0.957, 20.036], [3.372, 0.616, 20.182], [7.52, 2.748, 20.371], [2.605, 2.57, 22.177], [1.58, 4.033, 16.893], [3.5, 7.104, 15.554], [5.784, 4.609, 15.668], [9.02, 4.84, 13.636], [7.718, 7.654, 15.745], [5.26, 2.431, 11.885], [6.104, 3.777, 12.637], [8.111, 7.601, 18.052], [9.728, 4.415, 15.051], [10.373, 5.409, 17.071], [6.12, 10.234, 15.538], [4.686, 10.374, 11.885], [6.255, 4.957, 11.613], [5.032, 7.53, 18.241], [10.146, 9.314, 15.798], [1.303, 0.05, 14.097], [4.158, 8.709, 11.614], [0.631, 4.547, 20.957], [2.171, 3.768, 11.506], [8.01, 0.727, 12.188], [9.67, 6.854, 15.505], [0.524, 1.355, 13.721], [9.761, 9.895, 18.742], [10.01, 2.773, 19.647], [6.514, 6.018, 16.494], [6.013, 8.796, 14.751]]}, "structure_after_r2SCAN": {"cell_angstrom": [10.5, 10.5, 30.0], "elements": "O O Si O Si Si Si O O O O Si O O O O O O O Si O Si O Si O Si Si O O Si O Si O O O O O Si O O Si O Si Si O O Si O O O O Si Si O O O Si O Si O O O O O O O O Si O Si Si O O O O O Hf O O Hf Hf Hf O O Hf O O O O O Hf O O Hf Hf Hf Hf O O O O O Hf O Hf O O O Hf O O O O O O O Hf Hf Hf Hf Hf O Hf Hf O O O O O O Hf O O Hf O O O Hf O O Hf O O O O O V V Y O V O O Y V O O O O O V O O O O V O O O O", "tags": "10101110010010010110101010010010010000111011101000000100111001110110001011212111111121122221121212111121122121122222111111212111111121111221111111111111111111111111111111", "positions_angstrom": [[3.746, 1.304, 9.928], [4.858, 1.587, 7.581], [4.812, 6.652, 9.469], [4.294, 5.002, 6.659], [0.78, 3.06, 11.352], [5.043, 1.116, 10.873], [0.857, 7.464, 15.338], [9.667, 4.363, 6.063], [8.791, 8.791, 8.207], [0.801, 1.49, 11.836], [9.619, 6.216, 7.727], [8.195, 3.984, 6.684], [3.883, 5.607, 10.314], [8.882, 0.385, 5.112], [7.023, 5.058, 6.328], [0.039, 3.113, 9.891], [2.601, 3.229, 5.848], [2.893, 8.601, 10.97], [8.045, 2.735, 10.617], [2.325, 1.642, 5.948], [1.864, 7.543, 14.116], [7.65, 1.052, 5.958], [1.554, 6.943, 16.701], [9.894, 7.629, 8.463], [6.824, 0.626, 14.398], [5.708, 5.776, 6.916], [1.197, 8.036, 6.187], [9.911, 6.418, 12.635], [0.794, 8.129, 7.785], [0.125, 5.529, 6.633], [6.412, 0.772, 10.066], [8.999, 10.402, 8.212], [2.305, 1.253, 7.551], [1.63, 2.218, 14.416], [0.942, 1.291, 5.206], [7.701, 0.554, 7.51], [5.988, 5.991, 8.504], [3.509, 1.893, 8.458], [5.198, 9.698, 16.495], [5.411, 7.737, 10.54], [3.334, 6.872, 13.905], [0.524, 9.231, 5.335], [8.086, 1.214, 13.54], [1.958, 2.031, 16.026], [1.296, 5.911, 10.854], [8.339, 3.732, 8.281], [2.675, 5.228, 11.341], [3.242, 3.494, 8.468], [4.696, 9.592, 7.024], [5.389, 7.23, 6.254], [7.774, 2.646, 5.905], [4.857, 0.524, 6.323], [4.173, 8.086, 6.932], [9.159, 5.197, 10.393], [3.883, 7.493, 8.426], [3.593, 0.827, 5.339], [9.023, 3.742, 9.75], [3.342, 1.225, 16.179], [10.215, 6.274, 11.06], [1.544, 5.079, 7.293], [6.196, 0.616, 5.424], [10.369, 3.822, 12.46], [4.297, 7.933, 13.155], [10.0, 7.548, 10.074], [0.556, 6.672, 5.566], [9.081, 0.472, 9.705], [3.11, 5.625, 12.873], [10.387, 0.167, 5.692], [2.803, 8.039, 6.071], [2.924, 4.26, 7.063], [7.906, 1.105, 10.593], [10.269, 0.291, 7.302], [5.667, 2.154, 21.421], [9.153, 0.538, 21.838], [6.75, 3.912, 22.84], [7.102, 2.93, 16.096], [2.476, 5.658, 23.816], [5.697, 5.66, 21.367], [6.078, 4.134, 18.705], [2.192, 5.745, 20.118], [3.69, 7.17, 17.314], [2.463, 9.109, 20.044], [3.033, 9.012, 18.034], [9.204, 7.355, 21.818], [10.161, 0.41, 23.594], [8.195, 5.816, 20.151], [2.864, 1.981, 18.568], [6.749, 0.412, 22.847], [8.947, 2.16, 23.941], [3.805, 7.41, 23.778], [7.638, 5.664, 22.221], [8.007, 5.282, 14.027], [3.677, 3.885, 20.148], [2.476, 9.156, 23.82], [4.731, 7.401, 21.933], [7.639, 2.161, 22.222], [1.963, 2.136, 20.308], [8.945, 5.654, 23.937], [4.77, 4.159, 16.333], [9.495, 0.846, 14.303], [8.417, 9.179, 20.274], [10.751, 5.586, 19.084], [10.163, 3.91, 23.581], [1.062, 7.604, 20.228], [4.1, 3.576, 18.192], [3.801, 0.408, 23.767], [0.724, 2.152, 22.878], [8.627, 0.916, 17.937], [7.639, 9.162, 22.225], [9.098, 3.944, 21.854], [3.614, 7.362, 20.145], [8.944, 9.156, 23.947], [0.723, 5.658, 22.881], [0.723, 9.156, 22.889], [6.748, 7.412, 22.848], [1.436, 3.905, 24.654], [4.748, 3.915, 21.937], [4.756, 0.381, 21.916], [9.587, 7.557, 19.635], [9.735, 3.997, 19.928], [7.059, 5.87, 18.373], [7.928, 9.434, 16.25], [10.161, 7.41, 23.59], [4.065, 0.365, 17.812], [3.803, 3.912, 23.766], [3.062, 5.474, 18.27], [1.132, 0.196, 20.402], [3.24, 9.163, 21.97], [5.59, 4.144, 13.881], [5.471, 1.766, 18.075], [9.825, -0.233, 16.724], [5.727, 9.13, 21.394], [1.436, 0.41, 24.663], [7.368, 2.505, 18.185], [8.762, 4.056, 18.091], [7.891, 2.794, 13.27], [3.206, 5.663, 21.973], [2.475, 2.157, 23.814], [1.434, 7.404, 24.661], [0.758, 1.073, 16.569], [9.592, 0.437, 19.8], [3.907, 0.141, 19.964], [8.081, 2.238, 20.14], [3.194, 2.049, 21.957], [1.995, 3.504, 16.7], [3.963, 6.683, 15.387], [6.225, 4.238, 15.523], [9.6, 4.851, 13.764], [8.256, 7.255, 15.486], [5.352, 2.462, 11.725], [6.465, 3.62, 12.45], [8.667, 7.066, 17.821], [9.967, 3.882, 15.088], [10.858, 4.905, 16.912], [6.479, 9.698, 15.368], [4.772, 10.384, 11.873], [6.638, 4.901, 11.559], [5.515, 7.026, 18.076], [10.348, 8.701, 15.535], [1.443, -0.331, 13.689], [4.334, 8.692, 11.588], [1.199, 4.001, 20.738], [2.297, 3.635, 11.331], [8.099, 0.505, 12.084], [10.252, 6.241, 15.153], [0.707, 1.044, 13.53], [10.24, 9.39, 18.472], [10.576, 2.235, 19.428], [6.994, 5.638, 16.309], [6.526, 8.293, 14.504]]}, "run_times": ["melt and quench of 2 cells with the learned potential PET-MAD, 64 runs (170 atoms): 2,615 to 6,395 s each on 4 vCPUs (AMD EPYC, Intel Xeon).", "r²SCAN relaxation, 128 runs (170 atoms): 99 to 728 s each on 16 vCPUs (AMD EPYC, Intel Xeon).", "HSE06 single point, 4 runs (170 atoms): 606 to 1,028 s each on 16 vCPUs (AMD EPYC, Intel Xeon)."]}